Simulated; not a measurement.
{"formula": "HgZnS2", "space_group": "P-4m2", "property": "point defect", "of": {"defect": "Er on Hg's site"}, "method": {"name": "HSE06 supercell at one k-point, with the atoms held where r²SCAN left them after a search in PBEsol, and corrected for its size, with the 4f electrons of Er held in the core, as many as Er³⁺ has", "program": "VASP 6.6.1, with our DFT code for the band gap and the permittivities, and pydefect 0.10.1 for the correction", "known_error": "This sort of defect wasn't checked systematically, but donors' levels deeper than 0.1 eV were 0.3 eV from measured ones on average, and anion vacancies' 0.5 eV; any level at which the 4f shell of Er gains or loses an electron is missing, and so is any charge that needs one."}, "notes": ["Charges from +1 to −1 were calculated, in a supercell of 48 atoms whose images lie 10.6 Å apart. There, at one mean-value k-point, away from Γ, VASP relaxed ten defect structures with PBEsol, and then, with r²SCAN, the best at each charge that the defect held. A relaxation stops, often at its first step in the second functional, once it is predicted to gain under 4 meV more in the first or 8 meV in the second, and that gain is counted. One that runs out of steps may have up to 50 meV left. The size correction (after Kumagai and Oba) uses a static permittivity of 11.9 to 17.4 by axis.", "Only the nearest neighbours are listed, so longer bonds may be left out.", "A shallow level's depth isn't the hybrid's own, since the model takes its mass and permittivity from the study in r²SCAN."], "caution": "Some of these results are doubtful; see the notes after them.", "values": {"host_band_gap_eV": 1.54, "stable_charges": [1, 0], "transition_levels": [{"charges": "+1/0", "above_valence_band_eV": 1.54, "below_conduction_band_eV": 0.0, "kind": "shallow donor"}]}, "structure": {"cell": {"a": 3.963, "c": 5.744}, "sites": [["Hg", "1a", 0, 0, 0], ["Zn", "1c", 0.5, 0.5, 0.5], ["S", "2g", 0, 0.5, 0.28]], "relaxed_in": "r²SCAN", "starting_structure": "a calculated one from the Open Quantum Materials Database"}, "ground_state": {"method": "r²SCAN", "program": "our DFT code", "energy_above_hull_meV_per_atom": 34, "magnetic_order": "none"}, "notes_on_the_results": {"notes": ["VASP then ran HSE06 on two of the defect's structures and on the perfect cell, with the atoms held. Those are the states that were stable in r²SCAN or might become so, and the hybrid hasn't tested any other charge. The valence-band top is the perfect cell's highest level, moved by r²SCAN's step from its k-point to the true top, and the gap of 1.5 eV is HSE06's by our DFT code. These values leave out spin–orbit coupling, which narrows the ground state's gap by 0.02 eV.", "As the Fermi level rises through the gap, the defect's charge goes from +1 to 0. (+1/0) is shallow: no deeper state of its electron was found, and a hydrogen-like model with a calculated band mass of 0.13 free-electron masses binds it by under 0.01 eV. No negative state was found to be stable in the gap.", "Counting from the valence-band top, the study from r²SCAN's energies, in the same gap, has (+1/0) shallow, under 0.01 eV from the conduction-band bottom by a hydrogen-like model.", "At a charge of +1, it has 4 S at 2.56 Å, where Hg had 4 S at 2.55 Å.", "In HSE06 some of the charge is in a band at a charge of 0, so that state is left out.", "The 4f electrons of Er are held in the core, so any band edge, level or trapping that they would bring is left out. At a charge of −1 the extra electrons spread widely from each of the search's usual starting structures that settled in PBEsol, whose conduction band lies too low. So three distorted starting structures were relaxed again at a k-point where that band lies 0.62 eV higher. The lowest structure that kept those electrons localised was relaxed in r²SCAN at the usual k-point, and kept them there too.", "These further numbers aren't settled. A state at a charge of 0 isn't counted, since some of the charge is in a band. If it is counted, then by HSE06's own states, at +1 and 0, (+1/0) lies 0.99 eV inside the conduction band. The energy of so spread an electron depends on the cell. At its one k-point, the perfect crystal's lowest empty level lies 1.17 eV above the conduction-band bottom, and the electron gains up to 0.12 eV by exchange with itself.", "The remaining notes are on the crystal's structure and ground state.", "Learned potentials relaxed some other structures of this formula and put them higher, and DFT didn't calculate them, so one may still be lower.", "Without spin–orbit coupling, a narrow gap in r²SCAN of a compound of Sb, Te, Hg or Tl can be too wide as well as too narrow."]}, "run_times": {"this_property": ["Our DFT code, r²SCAN single point (4 atoms, 96 k-points): 6 s on 4 vCPUs (AMD EPYC).", "Our DFT code, HSE06 single point with band energies (4 atoms, 245 k-points, bands at 2 k-points): 23 s on 16 vCPUs (AMD EPYC).", "Our DFT code, r²SCAN single point with band energies (4 atoms, 216 k-points, bands at 4 k-points): 6 s on 4 vCPUs (AMD EPYC).", "Our DFT code, r²SCAN DFPT Γ-point phonons, permittivity and Born charges with their ground state (4 atoms, 256 k-points, 864-point k-mesh for the density and further k-points of its own for the field's response): 69 s on 4 vCPUs (AMD EPYC).", "pydefect, finite-size charge corrections, 11 runs: 2 to 3 s each on 4 vCPUs, summing to 23 s.", "Its runs, timed or not, include those on the perfect crystal, and the semilocal search for the defect's structures."]}}